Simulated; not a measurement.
{"formula": "PbSO3", "space_group": "Pnma", "property": "elastic stiffness", "method": {"name": "r²SCAN, from the stresses under strains of about 1% with the atoms relaxed, at 0 K", "program": "dft", "known_error": "In our tests of r²SCAN on semiconductors and insulators without moments, the bulk modulus was typically 6% from the measured one (167 crystals), and the shear modulus 4%, mostly too high (57)."}, "notes": ["The constants are the independent ones, in Voigt's notation, with x along a and y in the plane of a and b.", "The first three moduli are a polycrystal's, as Hill's means of Reuss's and Voigt's bounds, and they give the sound speeds and the Debye temperature. The hydrostatic bulk modulus is a single crystal's, in the limit of zero pressure. The minimum conductivity is Cahill's estimate of what vibrations alone would carry in the same solid fully disordered, at high temperature, and isn't the crystal's.", "An elastically stable crystal can still have unstable vibrations.", "The values leave out spin–orbit coupling.", "The remaining notes are on the crystal's structure and ground state.", "The gap in r²SCAN is typically 20 to 30% too narrow, by our tests.", "With spin–orbit coupling a gap in r²SCAN is usually too narrow, so it needn't be nearer the real one than the gap without."], "structure": {"cell": {"a": 7.925, "b": 5.499, "c": 6.81}, "sites": [["Pb", "4c", 0.1863, 0.25, 0.1377], ["S", "4c", 0.0342, 0.25, 0.6484], ["O", "4c", 0.1889, 0.25, 0.5155], ["O", "8d", 0.0611, 0.0296, 0.7845]], "relaxed_in": "r²SCAN", "starting_structure": "a calculated one from the Materials Project"}, "values": {"bulk_modulus_GPa": 59.1, "shear_modulus_GPa": 23.2, "young_modulus_GPa": 61.6, "poisson_ratio": 0.33, "elastically_stable": true, "elastic_constants_GPa": {"C11": 75.3, "C12": 51.5, "C13": 43.6, "C22": 102, "C23": 32.5, "C33": 101, "C44": 25.7, "C55": 26.6, "C66": 18.4}, "density_g_per_cm3": 6.43, "hydrostatic_bulk_modulus_GPa": 58.9, "bulk_modulus_bounds_GPa": [58.9, 59.3], "shear_modulus_bounds_GPa": [22.3, 24.2], "universal_anisotropy_index": 0.44, "bulk_over_shear_modulus": 2.54, "young_moduli_along_x_y_z_GPa": [41.2, 66.8, 75.7], "linear_compressibilities_along_x_y_z_per_TPa": [7.07, 4.51, 5.39], "longitudinal_sound_speed_km_per_s": 3.74, "transverse_sound_speed_km_per_s": 1.9, "mean_sound_speed_km_per_s": 2.13, "debye_temperature_K": 258, "minimum_lattice_thermal_conductivity_W_per_m_K": 0.7}, "measured": ["Measured: density 6.468 g/cm³."], "ground_state": {"method": "r²SCAN", "program": "dft", "energy_above_hull_meV_per_atom": 98, "magnetic_order": "none"}, "run_times": {"this_property": ["r²SCAN relaxation in a fixed cell for the elastic constants, 7 runs (20 atoms, 72 k-points): from 9 s (1 step) to 22 s (7 steps) on 16 vCPUs (AMD EPYC), summing to 2.1 min."]}}